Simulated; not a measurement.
{"formula": "TaMnRuPt", "space_group": "Pmmm", "property": "electric field gradients and quadrupole couplings", "method": {"name": "r²SCAN", "program": "dft", "known_error": "These runs use the DFT code's usual PAW data, as the ground state did."}, "notes": ["The gradients are for atoms at rest. Vzz is the tensor's principal value of largest size. A coupling is the size of eQVzz/h, for the isotope's tabulated quadrupole moment Q (Stone, IAEA, INDC(NDS)-0833, 2021).", "Spin–orbit coupling is left out, which can move the gradients at and beside Ta and Pt. In our tests it moved some heavy elements' by next to nothing, and Bi's in Bi₂Se₃ by over half.", "We haven't compared a gradient at Pt with measurement, so the known error doesn't cover it.", "The remaining notes are on the crystal's structure and ground state.", "r²SCAN can give a metal moments that are too large, or that the real one lacks, and can choose the wrong order."], "caution": "Some of these results are doubtful; see the notes after them.", "structure": {"cell": {"a": 3.641, "b": 3.923, "c": 4.191}, "sites": [["Ta", "1a", 0, 0, 0], ["Mn", "1g", 0, 0.5, 0.5], ["Ru", "1f", 0.5, 0.5, 0], ["Pt", "1d", 0.5, 0, 0.5]], "relaxed_in": "r²SCAN", "starting_structure": "a calculated one from the Alexandria database"}, "values": {"sites": {"Ta": {"Vzz_1e21_V_per_m2": 5.41, "asymmetry": 0.45, "isotope": "181Ta", "quadrupole_coupling_size_MHz": 415, "highest_NQR_line_MHz": 87.0}, "Mn": {"Vzz_1e21_V_per_m2": 0.47, "asymmetry": 0.63, "isotope": "55Mn", "quadrupole_coupling_size_MHz": 3.78, "highest_NQR_line_MHz": 1.06}, "Ru": {"Vzz_1e21_V_per_m2": -4.09, "asymmetry": 0.64, "isotope": "101Ru", "quadrupole_coupling_size_MHz": 45.5, "highest_NQR_line_MHz": 12.8}, "Pt": {"Vzz_1e21_V_per_m2": 6.43, "asymmetry": 0.8, "Vzz_axis": "along a"}}}, "ground_state": {"method": "r²SCAN", "program": "dft", "energy_above_hull_meV_per_atom": 86, "magnetic_order": "antiferromagnetic"}, "notes_on_the_results": {"notes": ["By Löwdin's projections in the DFT code, Pt's d orbitals hold 8.90 electrons, and dxy + dx²−y² − (dxz + dyz)/2 − dz² is −0.02, with z along the axis of Vzz. These counts move charge from anions to cations, so they compare only between sites with like neighbours, and to about 0.03 electron. A positive imbalance makes Vzz more positive, but uneven p orbitals, which aren't counted, often outweigh it.", "The gradient at Pt is what is left of large parts that cancel.", "At Ta, Mn and Ru, a coarser mesh of k-points may change the gradient by up to a quarter, or by 0.04 × 10²¹ V/m² where it is small.", "The gradients are those of the magnetic state, whose order, uneven filling of the orbitals or slight distortion can give a site a gradient or an asymmetry that the structure's symmetry forbids. Where it makes a site's atoms differ, the largest is given. Vzz runs from −1.63 to +5.41 at Ta and from −4.09 to −3.74 at Ru. An NQR line leaves out the hyperfine field of that order, which would split it.", "The remaining notes are on the crystal's structure and ground state.", "In its magnetic order, a distortion shifts atoms by up to 0.02 Å, which is averaged out in the structure that is given."]}, "run_times": {"this_property": ["r²SCAN single point with electric field gradients (16 atoms, 780 k-points, spin-polarised): 2.0 min on 16 vCPUs (Intel Xeon).", "r²SCAN single point with electric field gradients on a coarser k-mesh as a check (16 atoms, 360 k-points, spin-polarised): 1.8 min on 16 vCPUs (Intel Xeon).", "r²SCAN single point (16 atoms, 896 k-points, spin-polarised): 2.8 min on 16 vCPUs (AMD EPYC).", "Together these used 1.8 vCPU-hours."]}}